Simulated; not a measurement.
{"formula": "PdSeO3", "space_group": "C2/m", "property": "large polarons", "method": {"name": "r²SCAN+rVV10, by Fröhlich's model and Feynman's solution of it, from the band masses, the Born charges and the vibrations at Γ, with the response to a field in r²SCAN", "program": "dft", "known_error": "In our tests on six simple semiconductors and halides, the electrons' coupling lay within 20% of the value that follows from measurements in five (listed by Devreese, arXiv:cond-mat/0004497) and was half of it in CuCl (whose measured phonon we took from memory), and holes, edges of d or f bands and compounds of Pb, Bi or Po weren't tested."}, "notes": ["Spin–orbit coupling is left out. Where an edge is made of the levels of Se, other than s levels, it can change that carrier's mass severalfold, and the other values change with the mass.", "Masses are in electron masses, at the polar phonons' energy from each band edge, and α is the Fröhlich coupling. The model leaves out short-range forces, which can trap a carrier whatever its α.", "Here k is in the reciprocal vectors of the cell that is given."], "caution": "Some of these results are doubtful; see the notes after them.", "structure": {"cell": {"a": 6.582, "b": 7.082, "c": 7.017, "beta": 117.35}, "sites": [["Pd", "4e", 0.25, 0.25, 0], ["Se", "4i", 0.1691, 0, 0.3556], ["O", "4i", 0.1136, 0, 0.8655], ["O", "8j", 0.2244, 0.3083, 0.7096]], "relaxed_in": "r²SCAN+rVV10", "starting_structure": "a calculated one from the Materials Project"}, "values": {"electron_frohlich_coupling": 1.02, "electron_polaron_binding_meV": 61, "electron_polaron_mass_m_e": 1.5, "hole_frohlich_coupling": null, "hole_polaron_binding_meV": null, "hole_polaron_mass_m_e": null, "mean_longitudinal_polar_phonon_meV": 61}, "ground_state": {"method": "r²SCAN+rVV10", "program": "dft", "energy_above_hull_meV_per_atom": 7, "magnetic_order": "none"}, "notes_on_the_results": {"notes": ["ε∞ is 5.03 and ε₀ is 6.76, and 1/ε∞ − 1/ε₀, as a mean over directions, is 0.0512. The longitudinal polar modes that screen most lie between 28 and 101 meV. One mean stands for them only roughly.", "Electrons, at Γ: the conductivity mass is 1.2, and α uses ⟨√m⟩² = 1.4. Summed over the polar modes, α is 1.02, and with a mean phonon of 59 meV the length √(ħ/2mω) is 6.7 Å. The polaron is bound by 60.7 meV, and its mass is 1.5. With the band's anisotropy, the coupling is taken to add to the polaron's mass as α = 1.24 would in a round band. By direction and band, the masses run from about 0.72 to 8.4 or more, so one mass stands for them only roughly.", "Holes, at Γ: the conductivity mass is 1.9, and α uses ⟨√m⟩² = 3.2. Summed over the polar modes, α is 1.29, and with a mean phonon of 62 meV the length √(ħ/2mω) is 4.4 Å. That is only a few atomic spacings, so the model's values are rough. The polaron is bound by 81.3 meV, and its mass is 2.8. With the band's anisotropy, the coupling is taken to add to the polaron's mass as α = 2.06 would in a round band. By direction and band, the masses run from about 0.88 to 26 or more, so one mass stands for them only roughly. None of these numbers for the holes counts as a value, since in r²SCAN+rVV10 another valley at the zone-boundary point k = (0, 0, 0.5), or a flat stretch of the band, lies within 0.05 eV of their edge, and the model leaves that out.", "With so narrow a calculated gap, ε∞ and a light band's mass can be far off, and the polarons' values with them.", "The remaining notes are on the crystal's structure and ground state.", "In our tests on compounds of Rh, Ir, Pd, Pt or Au with oxygen or a halogen, so narrow a gap in r²SCAN+rVV10 was typically 45 to 65% narrower than HSE06's, which may itself be too wide."]}, "run_times": {"this_property": ["r²SCAN+rVV10 finite-difference Γ-point phonons with their ground state (10 atoms, 288 k-points): 2.8 min on 16 vCPUs (AMD EPYC).", "r²SCAN DFPT permittivity and Born charges with their ground state (10 atoms, 288 k-points, further k-points of its own for the field's response): 62 s on 16 vCPUs (AMD EPYC).", "r²SCAN+rVV10 single point with band energies (10 atoms, 144 k-points, bands at 105 k-points): 7 s on 16 vCPUs (AMD EPYC).", "r²SCAN+rVV10 single point with band energies, 4 runs (10 atoms, 144 k-points): from 12 s (bands at 10 k-points) to 13 s (bands at 15 k-points) on 4 vCPUs (AMD EPYC), summing to 50 s.", "Together these used 67 vCPU-minutes."]}}